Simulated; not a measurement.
{"formula": "Ir2TiSn", "space_group": "I4/mmm", "property": "orbital make-up of the electronic states", "method": {"name": "r²SCAN, with Löwdin's projections of the states", "program": "our DFT code", "known_error": "In our tests on 61 crystals, our DFT code and VASP agreed within 0.05 eV on a centre and 1 point on a share nine times in ten, but another choice of orbitals often changes a share by 10 to 60% of itself, and typically moves a centre by 0.1 eV, or by 0.3 for an early metal's d and 0.7 for a metal's p."}, "notes": ["Our DFT code projects the states on free atoms' orbitals, made orthogonal by Löwdin's method, and our own script averages over energy, so counts and shares are approximate.", "A shell's centre is the mean energy of the middle 80% of its filled states, over all its element's atoms, and its marks are the means around their 10% and 90% points. Its count includes its share of the bonds, so a formally empty shell has one too.", "Energies are from the Fermi level, and states are counted down to −12 eV, or −17 for Ti 3d, Sn 5s and Sn 5p. A shell may have gaps between its marks, so its centre is a mean and needn't be a level. Weight in a distant band can pull a mark far out, and the centre too.", "Densities of states are of both spins, and are converged to about 5%, except beside narrow peaks and in dips. Those at the Fermi level are averaged over about 0.1 eV, so beside a steep edge they take in its tail.", "The rest of the states lies in shells that aren't named, such as most elements' outer s, or in no orbital, as between the atoms. Most metals' empty p shells aren't projected on, so their neighbours' counts and shares take in part of that weight.", "These states are calculated without spin–orbit coupling, which would split Ir 5d and Sn 5p."], "values": {"filled_shells": {"Ir 5d": {"electrons_per_atom": 8.1, "centre_eV": -3.52, "lower_mark_eV": -5.8, "upper_mark_eV": -1.6}, "Ti 3d": {"electrons_per_atom": 2.8, "centre_eV": -3.05, "lower_mark_eV": -6.0, "upper_mark_eV": -0.8}, "Sn 5s": {"electrons_per_atom": 1.3, "centre_eV": -9.49, "lower_mark_eV": -11.0, "upper_mark_eV": -4.0}, "Sn 5p": {"electrons_per_atom": 2.9, "centre_eV": -5.04, "lower_mark_eV": -7.3, "upper_mark_eV": -1.6}}, "states_at_the_fermi_level_per_eV_per_atom": 0.15, "mean_states_per_eV_per_atom_in_ranges_from_the_fermi_level": {"−1.5 to 0 eV": 0.36, "−0.3 to 0 eV": 0.16, "0 to 0.3 eV": 0.28, "0 to 1.5 eV": 1.04}, "shares_at_the_fermi_level_percent": {"Ti 3d": 43, "Ir 5d": 36, "Sn 5p": 12, "Sn 5s": 1, "the rest": 8}, "states_at_the_fermi_level_per_eV_per_atom_of_its_element": {"Ir 5d": 0.11, "Ti 3d": 0.25, "Sn 5s": 0.003, "Sn 5p": 0.07}}, "structure": {"cell": {"a": 4.106, "c": 7.462}, "sites": [["Ir", "4d", 0, 0.5, 0.25], ["Ti", "2a", 0, 0, 0], ["Sn", "2b", 0, 0, 0.5]], "relaxed_in": "r²SCAN", "starting_structure": "a calculated one from the Alexandria database"}, "ground_state": {"method": "r²SCAN", "program": "our DFT code", "energy_above_hull_meV_per_atom": 37, "magnetic_order": "none"}, "notes_on_the_results": {"notes": ["Within 1.5 eV of the Fermi level the density of states, per eV and atom and averaged over about 0.1 eV, is highest (1.74) at +1.00 eV. Within 1.5 eV of the Fermi level it is lowest (0.14) at −0.05 eV."]}, "run_times": {"this_property": ["Our DFT code, r²SCAN single point with density of states (4 atoms, 10×10×10 k-mesh, 18×18×18 k-mesh for the density of states): 29 s on 4 vCPUs (AMD EPYC)."]}}